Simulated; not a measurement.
{"formula": "Pd4AuTe8", "space_group": "R-3m", "property": "orbital make-up of the electronic states", "method": {"name": "r²SCAN+rVV10, with Löwdin's projections of the states", "program": "our DFT code", "known_error": "In our tests on 61 crystals, our DFT code and VASP agreed within 0.05 eV on a centre and 1 point on a share nine times in ten, but another choice of orbitals often changes a share by 10 to 60% of itself, and typically moves a centre by 0.1 eV, or by 0.3 for an early metal's d and 0.7 for a metal's p."}, "notes": ["Our DFT code projects the states on free atoms' orbitals, made orthogonal by Löwdin's method, and our own script averages over energy, so counts and shares are approximate.", "A shell's centre is the mean energy of the middle 80% of its filled states, over all its element's atoms, and its marks are the means around their 10% and 90% points. Its count includes its share of the bonds, so a formally empty shell has one too.", "Energies are from the Fermi level, and states are counted down to −12 eV, or −17 for Te 5s and Te 5p. A shell may have gaps between its marks, so its centre is a mean and needn't be a level. Weight in a distant band can pull a mark far out, and the centre too.", "Densities of states are of both spins, and are converged to about 5%, except beside narrow peaks and in dips. Those at the Fermi level are averaged over about 0.1 eV, so beside a steep edge they take in its tail.", "The rest of the states lies in shells that aren't named, such as most elements' outer s, or in no orbital, as between the atoms. Most metals' empty p shells aren't projected on, so their neighbours' counts and shares take in part of that weight.", "These states are calculated without spin–orbit coupling, which would split Au 5d and Te 5p."], "values": {"filled_shells": {"Pd 4d": {"electrons_per_atom": 9.1, "centre_eV": -3.87, "lower_mark_eV": -5.4, "upper_mark_eV": -2.2}, "Au 5d": {"electrons_per_atom": 9.6, "centre_eV": -4.64, "lower_mark_eV": -5.7, "upper_mark_eV": -2.6}, "Te 5s": {"electrons_per_atom": 1.9, "centre_eV": -11.63, "lower_mark_eV": -12.6, "upper_mark_eV": -7.0}, "Te 5p": {"electrons_per_atom": 4.2, "centre_eV": -3.24, "lower_mark_eV": -5.7, "upper_mark_eV": -0.7}}, "states_at_the_fermi_level_per_eV_per_atom": 0.48, "mean_states_per_eV_per_atom_in_ranges_from_the_fermi_level": {"−1.5 to 0 eV": 0.5, "−0.3 to 0 eV": 0.51, "0 to 0.3 eV": 0.5, "0 to 1.5 eV": 0.65}, "shares_at_the_fermi_level_percent": {"Te 5p": 72, "Pd 4d": 18, "Te 5s": 3, "Au 5d": 2, "the rest": 5}, "states_at_the_fermi_level_per_eV_per_atom_of_its_element": {"Pd 4d": 0.27, "Au 5d": 0.15, "Te 5s": 0.019, "Te 5p": 0.56}}, "structure": {"cell": {"a": 7.968, "c": 18.821}, "sites": [["Pd", "3a", 0, 0, 0], ["Pd", "9e", 0.5, 0, 0], ["Au", "3b", 0, 0, 0.5], ["Te", "6c", 0, 0, 0.2577], ["Te", "18h", 0.1647, 0.8353, 0.5913]], "relaxed_in": "r²SCAN+rVV10", "starting_structure": "a calculated one from the Alexandria database"}, "ground_state": {"method": "r²SCAN+rVV10", "program": "our DFT code", "energy_above_hull_meV_per_atom": 97, "magnetic_order": "none"}, "notes_on_the_results": {"notes": ["Within 1.5 eV of the Fermi level the density of states, per eV and atom and averaged over about 0.1 eV, is highest (0.83) at +0.95 eV. Within 1.5 eV of the Fermi level it is lowest (0.33) at −0.80 eV."]}, "run_times": {"this_property": ["Our DFT code, r²SCAN+rVV10 single point with density of states (13 atoms, 6×6×6 k-mesh, 10×10×10 k-mesh for the density of states): 36 s on 16 vCPUs (Intel Xeon)."]}}